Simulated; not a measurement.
{"formula": "V2NiPd6", "space_group": "Fmmm", "property": "magnetic ground state among collinear orders", "method": {"name": "r²SCAN", "program": "dft", "known_error": "On metals of V to Ni other than oxides and halides in our tests, it told rightly whether a magnet has a net moment or is an antiferromagnet in 82 of 96, made strong magnets' net moments 14% too large on average, and gave moments to 13 of 22 that have no magnetic order. Its competing phases and elements may have used any of our builds. Put on one zero, their energies agreed within 0.13 meV per atom in nine of ten, but about one magnetic run in fifty ended in another state."}, "notes": ["The moments are spins alone, and a site's is that within a sphere whose radius is about 0.4 of its atom's shortest bond.", "A label such as Pd1 counts that element's sites, in the structure's order.", "The polarisation is averaged over about 0.1 eV.", "Moments that are too large can reverse the polarisation's sign, as they do in iron.", "In our tests r²SCAN made most magnetic metals' net moments too large, a few by over half. A weak moment can be several times too large, and even a large one may not be real."], "caution": "Some of these results are doubtful; see the notes after them.", "structure": {"cell": {"a": 3.894, "b": 11.24, "c": 11.597}, "sites": [["V", "8i", 0, 0, 0.3418], ["Ni", "4a", 0, 0, 0], ["Pd", "8h", 0, 0.3402, 0], ["Pd", "16m", 0, 0.1553, 0.1674]], "relaxed_in": "r²SCAN", "starting_structure": "a calculated one from the Alexandria database"}, "values": {"magnetic_order": "ferrimagnetic", "kind_of_order_is_decided_in_this_method": false, "net_moment_μB_per_formula_unit": 2.75, "magnetisation_T": 0.25, "site_moments_μB": {"V": 1.34, "Ni": -0.34, "Pd1": -0.04}, "spin_polarisation_at_fermi_level_percent": 52, "list_of_orders": [{"order": "spins opposed in none of the V–V pairs at 2.88 Å, all at 3.67 Å and none at 5.95 Å (no moment on Ni)", "energy_meV_per_magnetic_atom": -1.2}, {"order": "parallel spins on V with Ni opposed", "energy_meV_per_magnetic_atom": 0}, {"order": "spins opposed in all of the Ni–V pairs at 2.68 Å, none of the V–V pairs at 2.88 Å, none at 3.67 Å, none of the Ni–V pairs at 5.91 Å and all of the V–V pairs at 5.95 Å", "energy_meV_per_magnetic_atom": 1.6}]}, "ground_state": {"method": "r²SCAN", "program": "dft", "energy_above_hull_meV_per_atom": 9}, "notes_on_the_results": {"notes": ["By their coarse meshes of k-points, the list's energies can be several meV off.", "The magnetic order is undecided, since the lowest states are too close to rank with confidence. One of them has opposed spins and no net moment, and the values are for another.", "This is the lowest state found from 13 collinear starts. The list's distances and energies, per V, are from rougher runs with fewer k-points, on the structure relaxed from parallel spins. With the full k-points, and relaxed only where that promised a gain, the best other state whose large spins aren't parallel lies 0.6 meV per V higher. The list leaves out further states, from +1.8 up."]}}